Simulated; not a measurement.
{"formula": "Rb(H2SeO3)(HSeO3)", "space_group": "P2_12_12_1", "property": "relaxed structure and ground state", "method": {"name": "r²SCAN+D3", "program": "dft", "in_general": "The crystal is relaxed with density functional theory in a plane-wave PAW code, using r²SCAN+D3, with spin. That is r²SCAN, a meta-GGA functional, with the D3(BJ) correction for dispersion forces. DFT starts from a learned potential's guess (PET-MAD or PET-OMat) where that lies near the starting structure, and from the starting structure too where the guess goes far. A few collinear magnetic orders are tried wherever a moment survives, and the relaxation keeps the starting symmetry unless such an order lowers it. All this is at 0 K, for perfectly ordered crystals, without zero-point energy, spin–orbit coupling or a Hubbard U. D3 adds an attraction between pairs of atoms, whose strength goes by their elements and their numbers of neighbours. It is used with Becke–Johnson damping and without its three-body term. D4 has one, but its pair terms differ too, since they depend on charges and have other fitted numbers. In the binding between layers, chains or molecules, that difference outweighed the triples in about half of 38 crystals that we compared. For some elements the pairs' strength can change abruptly with the number of neighbours, which put steps of up to 75 meV per atom in the energies of their measured crystals as we scaled the cells. Such steps turned up with Cr, Mn, Fe, Co, Ni, Ge, Mo, Tc, Ru, Pd, In, Sn, W, Re, Tl and Pb, though seldom with some of them."}, "values": {"volume_Å3_per_atom": 13.4, "density_g_per_cm3": 3.54, "formation_energy_eV_per_atom": -1.124, "band_gap_eV": 4.6, "least_direct_gap_eV": 4.65, "magnetic_order": "none"}, "structure": {"cell": {"a": 5.896, "b": 6.163, "c": 17.697}, "sites": [["Rb", "4a", 0.015, 0.0237, 0.3324], ["H", "4a", 0.0302, 0.2536, 0.7168], ["H", "4a", 0.1465, 0.0429, 0.1379], ["H", "4a", 0.2308, 0.704, 0.5164], ["Se", "4a", 0.02, 0.9137, 0.9943], ["Se", "4a", 0.0367, 0.4478, 0.8566], ["O", "4a", 0.0319, 0.4466, 0.4126], ["O", "4a", 0.0511, 0.7254, 0.8325], ["O", "4a", 0.176, 0.3248, 0.7879], ["O", "4a", 0.2077, 0.5632, 0.5456], ["O", "4a", 0.2408, 0.901, 0.6779], ["O", "4a", 0.2438, 0.0717, 0.9767]], "relaxed_in": "r²SCAN+D3", "starting_structure": "a measured one from the Crystallography Open Database", "before_relaxation": {"space_group": "P2_12_12_1", "cell": {"a": 5.899, "b": 6.243, "c": 17.909}, "sites": [["Rb", "4a", 0.0121, 0.0163, 0.3322], ["H", "4a", 0.0215, 0.252, 0.7205], ["H", "4a", 0.1486, 0.0346, 0.1354], ["H", "4a", 0.232, 0.7093, 0.5114], ["Se", "4a", 0.0191, 0.9187, 0.9914], ["Se", "4a", 0.0337, 0.4536, 0.855], ["O", "4a", 0.027, 0.4393, 0.4147], ["O", "4a", 0.0588, 0.7203, 0.8285], ["O", "4a", 0.1729, 0.3248, 0.7889], ["O", "4a", 0.2067, 0.5674, 0.5417], ["O", "4a", 0.2417, 0.9059, 0.6752], ["O", "4a", 0.2425, 0.0708, 0.9733]]}}, "measured": ["Measured at an unlisted temperature: a = 5.899 Å, b = 6.243 Å and c = 17.909 Å (Kristallografiya 22, 69, 1977; COD 1530500). The relaxed volume is 2.5% smaller. In the measured cell, the relaxed fractional coordinates put every atom within 0.10 Å of its measured place."], "notes_on_the_results": {"notes": ["Relaxed Rb(H₂SeO₃)(HSeO₃): space group P2_12_12_1, 48 atoms in the primitive cell, 13.40 Å³ per atom, 3.54 g/cm³", "Neighbours: Rb has 8 O at 2.87 to 3.13 Å [1 more O at 3.68 Å]. H1, H2 and H3 have 1 O at 1.01 to 1.03 Å, and face 1 O at 1.50 to 1.59 Å (O–H···O 172 to 176°). Se1 and Se2 have 3 O at 1.65 to 1.77 Å [SeO₃ trigonal pyramid]. O1 and O6 have 1 H at 1.50 to 1.56 Å on another atom, 1 Se at 1.67 to 1.69 Å and 1 Rb at 2.97 to 2.98 Å. O2 and O4 have 1 H at 1.01 to 1.02 Å, 1 Se at 1.77 Å and 1 Rb at 2.87 to 2.99 Å. O3 has 1 H at 1.59 Å on another atom, 1 Se at 1.65 Å and 2 Rb at 2.92 and 3.07 Å. O5 has 1 H at 1.03 Å, 1 Se at 1.77 Å and 2 Rb at 3.08 and 3.13 Å.", "Formation energy: −1.124 eV per atom, from bcc Rb (space group Im-3m), H₂ molecules, trigonal Se (space group P3_121) and O₂ molecules.", "Magnetism: no moments survive from a start with parallel spins.", "Band gap (r²SCAN+D3): 4.60 eV, indirect, from the zone-boundary point k = (0, 0.5, 0) to Γ. The least direct gap is 4.65 eV, at the zone-boundary point k = (0, 0.5, 0). Here k is in the reciprocal axes of the conventional cell."]}, "run_times": {"this_calculation": ["The learned potential PET-MAD, first guess at the structure, which DFT may not use (48 atoms): 28 s on 4 vCPUs (AMD EPYC).", "r²SCAN+D3 single point, 2 runs (48 atoms): 38 s (18 k-points, spin-polarised) and 53 s (72 k-points) on 16 vCPUs (Intel Xeon).", "r²SCAN+D3 relaxation (48 atoms, 18 k-points, 9 steps): 59 s on 16 vCPUs (AMD EPYC).", "r²SCAN+D3 single point with band energies, 3 runs (48 atoms, 18 k-points): from 21 s (bands at 7 k-points) to 77 s (bands at 49 k-points) on 16 vCPUs, summing to 2.1 min.", "s-dftd3, D3 dispersion energies at several volumes (48 atoms): 1 s on 4 vCPUs (Intel Xeon).", "Together these used 76 vCPU-minutes."]}}